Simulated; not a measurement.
{"formula": "Sr10Al4Si6O", "space_group": "Immm", "property": "shifts of the vibrations at Γ with pressure", "method": {"name": "harmonic modes at Γ, from force constants by perturbation theory in r²SCAN, in cells with 2% less and more volume, with the shape and atoms relaxed", "program": "The DFT code, with our own scripts for the modes and their slopes", "known_error": "In our only test on a metal, Sb, the slope was nearly twice the measured one, while in 14 insulators without moments, half of 62 measured slopes, all under 10 cm⁻¹ per GPa, were met within 0.4."}, "notes": ["A Grüneisen parameter is −d ln ν/d ln V, and a slope is that times the frequency over the bulk modulus, both at zero pressure and 0 K.", "A line whose frequency is imaginary or zero is given no shift.", "In our tests, two codes' Grüneisen parameters differed by up to 0.15 for lines above 170 cm⁻¹, and mostly by up to 0.4 for those from 90 to 150, and none under 90 was compared. For a line near 90 cm⁻¹ that pressure softens fast, they were −5.9 and −4.4.", "In our tests on 20 non-magnetic metals in r²SCAN, 1.5 times the k-points along each axis changed the highest line's Grüneisen parameter by 3% or less in 18, and by 10 and 14% in the other two.", "A negative frequency is an imaginary one.", "The k-points can move a metal's low modes far: in our tests a denser mesh raised one by half in one metal, and made a large imaginary one real in another.", "Wavevectors q are in the reciprocal axes of the conventional cell."], "caution": "Some of these results are doubtful; see the notes after them.", "structure": {"cell": {"a": 4.828, "b": 13.347, "c": 18.452}, "sites": [["Sr", "2a", 0, 0, 0], ["Sr", "2c", 0.5, 0.5, 0], ["Sr", "4g", 0, 0.3137, 0], ["Sr", "4j", 0.5, 0, 0.3451], ["Sr", "8l", 0, 0.1622, 0.1936], ["Al", "8l", 0, 0.3427, 0.4293], ["Si", "4j", 0.5, 0, 0.1456], ["Si", "8l", 0, 0.179, 0.3687], ["O", "2d", 0.5, 0, 0.5]], "relaxed_in": "r²SCAN", "starting_structure": "a calculated one from the Materials Project"}, "values": {"highest_mode_slope_cm-1_per_GPa": 8.3, "highest_mode_gruneisen_parameter": 0.93, "least_gruneisen_parameter_of_modes_from_50_cm-1": 0.26, "modes": [{"frequency_cm-1": -27, "symmetry": "B1u", "allowed_in": "infrared", "gruneisen_parameter": null, "slope_cm-1_per_GPa": null, "kinetic_energy_and_motion": "Sr 55%, O 41%; stretches Sr–O"}, {"frequency_cm-1": 62, "symmetry": "B1u", "allowed_in": "infrared", "gruneisen_parameter": 1.7, "slope_cm-1_per_GPa": 2.4, "kinetic_energy_and_motion": "Sr 85%"}, {"frequency_cm-1": 66, "symmetry": "B3g", "allowed_in": "Raman", "gruneisen_parameter": 1.9, "slope_cm-1_per_GPa": 2.8, "kinetic_energy_and_motion": "Sr 96%"}, {"frequency_cm-1": 75, "symmetry": "Ag", "allowed_in": "Raman", "gruneisen_parameter": 1.7, "slope_cm-1_per_GPa": 2.9, "kinetic_energy_and_motion": "Sr 97%"}, {"frequency_cm-1": 77, "symmetry": "B3u", "allowed_in": "infrared", "gruneisen_parameter": 1.6, "slope_cm-1_per_GPa": 2.9, "kinetic_energy_and_motion": "Sr 93%"}, {"frequency_cm-1": 77, "symmetry": "B2g", "allowed_in": "Raman", "gruneisen_parameter": 1.6, "slope_cm-1_per_GPa": 2.8, "kinetic_energy_and_motion": "Sr 93%"}, {"frequency_cm-1": 78, "symmetry": "B2u", "allowed_in": "infrared", "gruneisen_parameter": 1.1, "slope_cm-1_per_GPa": 2.0, "kinetic_energy_and_motion": "Sr 97%"}, {"frequency_cm-1": 81, "symmetry": "Au", "allowed_in": "neither Raman nor infrared", "gruneisen_parameter": 2.0, "slope_cm-1_per_GPa": 3.6, "kinetic_energy_and_motion": "Sr 89%"}, {"frequency_cm-1": 81, "symmetry": "B3g", "allowed_in": "Raman", "gruneisen_parameter": 1.1, "slope_cm-1_per_GPa": 1.9, "kinetic_energy_and_motion": "Sr 96%"}, {"frequency_cm-1": 84, "symmetry": "B2u", "allowed_in": "infrared", "gruneisen_parameter": 1.5, "slope_cm-1_per_GPa": 2.9, "kinetic_energy_and_motion": "Sr 89%"}, {"frequency_cm-1": 87, "symmetry": "B1u", "allowed_in": "infrared", "gruneisen_parameter": 1.1, "slope_cm-1_per_GPa": 2.2, "kinetic_energy_and_motion": "Sr 96%"}, {"frequency_cm-1": 88, "symmetry": "B2g", "allowed_in": "Raman", "gruneisen_parameter": 0.7, "slope_cm-1_per_GPa": 1.3, "kinetic_energy_and_motion": "Sr 79%, Si 16%"}, {"frequency_cm-1": 88, "symmetry": "B1g", "allowed_in": "Raman", "gruneisen_parameter": 0.9, "slope_cm-1_per_GPa": 1.8, "kinetic_energy_and_motion": "Sr 81%"}, {"frequency_cm-1": 90, "symmetry": "B3u", "allowed_in": "infrared", "gruneisen_parameter": 1.6, "slope_cm-1_per_GPa": 3.2, "kinetic_energy_and_motion": "Sr 95%"}, {"frequency_cm-1": 94, "symmetry": "B2u", "allowed_in": "infrared", "gruneisen_parameter": 1.0, "slope_cm-1_per_GPa": 2.2, "kinetic_energy_and_motion": "Sr 94%"}, {"frequency_cm-1": 95, "symmetry": "B1u", "allowed_in": "infrared", "gruneisen_parameter": 1.0, "slope_cm-1_per_GPa": 2.2, "kinetic_energy_and_motion": "Sr 97%"}, {"frequency_cm-1": 96, "symmetry": "B3u", "allowed_in": "infrared", "gruneisen_parameter": 1.7, "slope_cm-1_per_GPa": 3.7, "kinetic_energy_and_motion": "Sr 98%"}, {"frequency_cm-1": 103, "symmetry": "Ag", "allowed_in": "Raman", "gruneisen_parameter": 1.2, "slope_cm-1_per_GPa": 2.8, "kinetic_energy_and_motion": "Sr 97%"}, {"frequency_cm-1": 109, "symmetry": "B1g", "allowed_in": "Raman", "gruneisen_parameter": 1.4, "slope_cm-1_per_GPa": 3.5, "kinetic_energy_and_motion": "Sr 98%"}, {"frequency_cm-1": 109, "symmetry": "B1u", "allowed_in": "infrared", "gruneisen_parameter": 1.4, "slope_cm-1_per_GPa": 3.6, "kinetic_energy_and_motion": "Sr 92%"}, {"frequency_cm-1": 111, "symmetry": "B3g", "allowed_in": "Raman", "gruneisen_parameter": 0.9, "slope_cm-1_per_GPa": 2.2, "kinetic_energy_and_motion": "Sr 94%"}, {"frequency_cm-1": 116, "symmetry": "Ag", "allowed_in": "Raman", "gruneisen_parameter": 1.3, "slope_cm-1_per_GPa": 3.4, "kinetic_energy_and_motion": "Sr 73%, Si 19%"}, {"frequency_cm-1": 120, "symmetry": "B2u", "allowed_in": "infrared", "gruneisen_parameter": 1.5, "slope_cm-1_per_GPa": 4.0, "kinetic_energy_and_motion": "Sr 90%"}, {"frequency_cm-1": 124, "symmetry": "B3g", "allowed_in": "Raman", "gruneisen_parameter": 1.3, "slope_cm-1_per_GPa": 3.7, "kinetic_energy_and_motion": "Sr 97%"}, {"frequency_cm-1": 140, "symmetry": "B3u", "allowed_in": "infrared", "gruneisen_parameter": 1.9, "slope_cm-1_per_GPa": 6.2, "kinetic_energy_and_motion": "Si 80%, Sr 18%"}, {"frequency_cm-1": 143, "symmetry": "B2u", "allowed_in": "infrared", "gruneisen_parameter": 1.4, "slope_cm-1_per_GPa": 4.5, "kinetic_energy_and_motion": "Sr 58%, Si 26%, Al 16%"}, {"frequency_cm-1": 146, "symmetry": "Ag", "allowed_in": "Raman", "gruneisen_parameter": 1.2, "slope_cm-1_per_GPa": 4.1, "kinetic_energy_and_motion": "Sr 63%, Si 23%"}, {"frequency_cm-1": 147, "symmetry": "Au", "allowed_in": "neither Raman nor infrared", "gruneisen_parameter": 1.7, "slope_cm-1_per_GPa": 5.8, "kinetic_energy_and_motion": "Si 91%"}, {"frequency_cm-1": 149, "symmetry": "B2g", "allowed_in": "Raman", "gruneisen_parameter": 1.9, "slope_cm-1_per_GPa": 6.5, "kinetic_energy_and_motion": "Si 87%"}, {"frequency_cm-1": 150, "symmetry": "B2g", "allowed_in": "Raman", "gruneisen_parameter": 1.9, "slope_cm-1_per_GPa": 6.4, "kinetic_energy_and_motion": "Si 85%"}, {"frequency_cm-1": 150, "symmetry": "B1u", "allowed_in": "infrared", "gruneisen_parameter": 1.4, "slope_cm-1_per_GPa": 4.8, "kinetic_energy_and_motion": "Si 45%, Sr 29%, Al 25%"}, {"frequency_cm-1": 153, "symmetry": "B1g", "allowed_in": "Raman", "gruneisen_parameter": 1.8, "slope_cm-1_per_GPa": 6.4, "kinetic_energy_and_motion": "Si 86%"}, {"frequency_cm-1": 155, "symmetry": "B2u", "allowed_in": "infrared", "gruneisen_parameter": 0.7, "slope_cm-1_per_GPa": 2.4, "kinetic_energy_and_motion": "Sr 81%"}, {"frequency_cm-1": 155, "symmetry": "B3u", "allowed_in": "infrared", "gruneisen_parameter": 1.9, "slope_cm-1_per_GPa": 6.8, "kinetic_energy_and_motion": "Si 76%, Sr 22%"}, {"frequency_cm-1": 157, "symmetry": "B3u", "allowed_in": "infrared", "gruneisen_parameter": 0.4, "slope_cm-1_per_GPa": 1.4, "kinetic_energy_and_motion": "Sr 80%"}, {"frequency_cm-1": 158, "symmetry": "B3g", "allowed_in": "Raman", "gruneisen_parameter": 1.1, "slope_cm-1_per_GPa": 4.1, "kinetic_energy_and_motion": "Si 57%, Al 35%"}, {"frequency_cm-1": 161, "symmetry": "Ag", "allowed_in": "Raman", "gruneisen_parameter": 1.2, "slope_cm-1_per_GPa": 4.6, "kinetic_energy_and_motion": "Sr 62%, Si 30%"}, {"frequency_cm-1": 168, "symmetry": "B3g", "allowed_in": "Raman", "gruneisen_parameter": 1.1, "slope_cm-1_per_GPa": 4.0, "kinetic_energy_and_motion": "Al 60%, Si 34%"}, {"frequency_cm-1": 172, "symmetry": "B1u", "allowed_in": "infrared", "gruneisen_parameter": 0.26, "slope_cm-1_per_GPa": 1.0, "kinetic_energy_and_motion": "Sr 57%, O 31%"}, {"frequency_cm-1": 197, "symmetry": "B1u", "allowed_in": "infrared", "gruneisen_parameter": 1.0, "slope_cm-1_per_GPa": 4.5, "kinetic_energy_and_motion": "Si 66%, O 17%"}, {"frequency_cm-1": 199, "symmetry": "B2u", "allowed_in": "infrared", "gruneisen_parameter": 1.83, "slope_cm-1_per_GPa": 8.3, "kinetic_energy_and_motion": "Si 86%"}, {"frequency_cm-1": 203, "symmetry": "B1u", "allowed_in": "infrared", "gruneisen_parameter": 1.1, "slope_cm-1_per_GPa": 5.1, "kinetic_energy_and_motion": "Si 67%, Al 27%"}, {"frequency_cm-1": 209, "symmetry": "B3g", "allowed_in": "Raman", "gruneisen_parameter": 1.41, "slope_cm-1_per_GPa": 6.7, "kinetic_energy_and_motion": "Si 85%"}, {"frequency_cm-1": 211, "symmetry": "B1g", "allowed_in": "Raman", "gruneisen_parameter": 0.9, "slope_cm-1_per_GPa": 4.3, "kinetic_energy_and_motion": "Al 89%"}, {"frequency_cm-1": 212, "symmetry": "B3u", "allowed_in": "infrared", "gruneisen_parameter": 0.98, "slope_cm-1_per_GPa": 4.7, "kinetic_energy_and_motion": "Al 83%"}, {"frequency_cm-1": 218, "symmetry": "B2g", "allowed_in": "Raman", "gruneisen_parameter": 0.71, "slope_cm-1_per_GPa": 3.5, "kinetic_energy_and_motion": "Al 91%"}, {"frequency_cm-1": 219, "symmetry": "Ag", "allowed_in": "Raman", "gruneisen_parameter": 1.28, "slope_cm-1_per_GPa": 6.4, "kinetic_energy_and_motion": "Si 83%"}, {"frequency_cm-1": 225, "symmetry": "Au", "allowed_in": "neither Raman nor infrared", "gruneisen_parameter": 0.7, "slope_cm-1_per_GPa": 3.6, "kinetic_energy_and_motion": "Al 95%"}, {"frequency_cm-1": 227, "symmetry": "Ag", "allowed_in": "Raman", "gruneisen_parameter": 1.33, "slope_cm-1_per_GPa": 6.9, "kinetic_energy_and_motion": "Si 84%, Al 15%"}, {"frequency_cm-1": 267, "symmetry": "B2u", "allowed_in": "infrared", "gruneisen_parameter": 0.97, "slope_cm-1_per_GPa": 5.9, "kinetic_energy_and_motion": "Si 73%, Al 26%"}, {"frequency_cm-1": 296, "symmetry": "B1u", "allowed_in": "infrared", "gruneisen_parameter": 0.92, "slope_cm-1_per_GPa": 6.2, "kinetic_energy_and_motion": "Al 57%, Si 42%; stretches Al–Si"}, {"frequency_cm-1": 314, "symmetry": "B3g", "allowed_in": "Raman", "gruneisen_parameter": 1.13, "slope_cm-1_per_GPa": 8.1, "kinetic_energy_and_motion": "Si 72%, Al 27%; stretches Al–Si"}, {"frequency_cm-1": 326, "symmetry": "B2u", "allowed_in": "infrared", "gruneisen_parameter": 1.09, "slope_cm-1_per_GPa": 8.1, "kinetic_energy_and_motion": "O 91%; stretches Sr–O"}, {"frequency_cm-1": 359, "symmetry": "Ag", "allowed_in": "Raman", "gruneisen_parameter": 1.08, "slope_cm-1_per_GPa": 8.8, "kinetic_energy_and_motion": "Al 70%, Si 30%; stretches Al–Si"}, {"frequency_cm-1": 361, "symmetry": "B2u", "allowed_in": "infrared", "gruneisen_parameter": 1.17, "slope_cm-1_per_GPa": 9.6, "kinetic_energy_and_motion": "Al 60%, Si 39%; stretches Al–Si"}, {"frequency_cm-1": 374, "symmetry": "B2u", "allowed_in": "infrared", "gruneisen_parameter": 1.01, "slope_cm-1_per_GPa": 8.7, "kinetic_energy_and_motion": "Al 68%, Si 30%; stretches Al–Si"}, {"frequency_cm-1": 377, "symmetry": "B3g", "allowed_in": "Raman", "gruneisen_parameter": 0.96, "slope_cm-1_per_GPa": 8.2, "kinetic_energy_and_motion": "Al 57%, Si 43%; stretches Al–Si"}, {"frequency_cm-1": 379, "symmetry": "B3u", "allowed_in": "infrared", "gruneisen_parameter": 2.03, "slope_cm-1_per_GPa": 17.6, "kinetic_energy_and_motion": "O 90%; stretches Sr–O"}, {"frequency_cm-1": 382, "symmetry": "B1u", "allowed_in": "infrared", "gruneisen_parameter": 0.91, "slope_cm-1_per_GPa": 7.9, "kinetic_energy_and_motion": "Al 57%, Si 41%; stretches Al–Si"}, {"frequency_cm-1": 388, "symmetry": "Ag", "allowed_in": "Raman", "gruneisen_parameter": 0.93, "slope_cm-1_per_GPa": 8.3, "kinetic_energy_and_motion": "Al 72%, Si 27%; stretches Al–Si"}], "bulk_modulus_GPa": 44, "percent_change_of_axes_for_1_percent_of_volume": {"a": 0.34, "b": 0.29, "c": 0.37}}, "ground_state": {"method": "r²SCAN", "program": "dft", "energy_above_hull_meV_per_atom": 11, "magnetic_order": "none"}, "notes_on_the_results": {"notes": ["If it's really a metal, free electrons largely hide the infrared lines.", "The lowest frequency is too near zero to tell whether the crystal would distort, since for such a vibration a real one under 33 cm⁻¹ can't be told from an imaginary one.", "Its harmonic spectrum, by frozen waves, leaves it unsettled whether any mode is imaginary. The lowest came out at 35i cm⁻¹ at q = (0, 1/2, 0)."]}, "run_times": {"this_property": ["r²SCAN relaxation in a fixed cell, 6 runs (21 atoms, 160 k-points): from 13 s (1 step) to 81 s (4 steps) on 16 vCPUs, summing to 3.5 min.", "r²SCAN DFPT Γ-point phonons with their ground state, 3 runs (21 atoms, 160 k-points): 43 to 64 min each on 16 vCPUs (AMD EPYC), summing to 2.6 h.", "Together these used 42 vCPU-hours."]}}